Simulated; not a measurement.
{"series": "Al(MeCp)I* → Al(MeCp)* + I* (MeCp is methylcyclopentadienyl, C6H7), on the clean faces of conductors", "what_changes": "the face", "about": "These values are gathered from the members' own records, and the series may have further members that aren't given here. A pair of members is compared in the methods that have both. The methods disagree on it if two put it in opposite orders, each by more than any stated margin, and it's otherwise too close to tell if one is within that margin. Signs are counted likewise. A percentage is null where the mean size is within the margin. Agreement between methods doesn't show that they're right.", "quantities": [{"quantity": "the reaction's energy, in eV"}, {"quantity": "the barrier, as the rise from the reactants to the highest of them, the top and the products, in eV", "methods_and_checks": ["Plane-wave PAW DFT. rev-vdW-DF2 made the structures and vibrations, from starts that learned potentials proposed, and r²SCAN+rVV10, optB88-vdW and RPBE are single points on those structures. optB88-vdW is close kin to rev-vdW-DF2, so their agreement shows little, and RPBE has no dispersion, so it binds large fragments too weakly. A star marks what is adsorbed. Each fragment is alone in its cell on a clean face, where a film that grows is crowded and rough. Energies are electronic, with no zero-point energy unless they say so. Against 15 barriers of small molecules on Ru, Rh, Ir and NiAl, derived from measurements (three are those of functionals that match molecular beams, one of them RPBE), the mean absolute error was 0.41 eV (46% of the mean size) in rev-vdW-DF2, 0.50 (55%) in r²SCAN+rVV10, 0.35 (39%) in optB88-vdW and 0.16 (18%) in RPBE. On average rev-vdW-DF2 put the 7 from the gas 0.56 eV (77%) too low, the 5 splittings on the surface 0.29 eV (31%) too low and the 3 recombinations 0.28 eV (22%) too high. In rev-vdW-DF2, 29 differences between them of over 0.2 eV (0.87 on average) were 58% off, and 86% had the right sign. So rev-vdW-DF2 missed our pass mark (0.2 eV and 25%, with differences under 50% off and 85% right in sign). RPBE met it. Trends between faces are barely tested. No measured case had a halogen, a precursor or a large ligand, or was on Mo or a silicide. In all 26 whole reactions that were checked against tabulated enthalpies (of metal halides, carbonyls and RuO₄), all four methods put the way from the gaseous precursor to the film too far uphill, by a mean 1.6 to 1.9 eV a molecule (47% to 57% of the mean size). Their spread doesn't show this error, and how it's shared among the steps is unknown."], "members": [{"member": "Al₃Sc(111)", "rev-vdW-DF2": 0.05, "r²SCAN+rVV10": 0.05, "optB88-vdW": 0.04, "RPBE": 0.0}, {"member": "D0₂₃-ZrAl₃(110)", "note": "In DFT a rough band between a minimum of the reactants and one of the products showed no saddle above both, so the top is the highest minimum on it.", "rev-vdW-DF2": 0.0, "r²SCAN+rVV10": 0.0, "optB88-vdW": 0.0, "RPBE": 0.0}]}]}